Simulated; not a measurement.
{"formula": "MnBr2", "space_group": "P-3m1", "property": "quasiparticle band gap", "method": {"name": "G₀W₀ from r²SCAN, without phonons or spin–orbit coupling, but for the values that name the coupling", "program": "VASP 6.6.1", "known_error": "In our tests on 16 magnetic insulators of 3d metals, G₀W₀ from r²SCAN missed the measured gap, mostly an optical one, by 0.35 eV on average and by 1.1 at worst, and was usually too narrow."}, "notes": ["The d orbitals of Mn are filled as in the ground state, but neither r²SCAN nor G₀W₀ has a U.", "Whether the gap is direct is judged in the zone of the magnetic cell, which is twice as large as the crystal's primitive cell and folds its bands.", "Excitations within a partly filled d shell can absorb light far below this gap.", "VASP gives the quasiparticle levels, in the ground state's magnetic order, and our own scripts extrapolate them in k-points and basis and interpolate them between k-points.", "The remaining notes are on the crystal's structure and ground state.", "r²SCAN+U+rVV10 can choose the wrong magnetic order, or give one to a crystal that really has none."], "structure": {"cell": {"a": 3.861, "c": 6.243}, "sites": [["Mn", "1a", 0, 0, 0], ["Br", "2d", "1/3", "2/3", 0.243]], "relaxed_in": "r²SCAN+U+rVV10 (U = 1.7 eV on Mn)", "starting_structure": "a calculated one from the Materials Project"}, "values": {"band_gap_eV": 5.23, "gap_type": "indirect", "least_direct_gap_eV": 5.4, "numerical_error_eV": 0.11, "band_gap_with_spin_orbit_eV": 5.09, "band_gap_in_r²SCAN_eV": 2.66, "quasiparticle_weight_at_valence_top": 0.79, "quasiparticle_weight_at_conduction_bottom": 0.75}, "measured": ["Measured on MnBr2 (P-3m1): band gap 4.4 eV (film, 1 layer, 1.7 K, scanning tunnelling spectroscopy).", "Measured on MnBr2 (P-3m1): band gap 5.1 eV (film, 2 layers, 1.7 K, scanning tunnelling spectroscopy)."], "ground_state": {"method": "r²SCAN+U+rVV10", "program": "our DFT code", "energy_above_hull_meV_per_atom": 0, "band_gap_eV": 3.51, "magnetic_order": "antiferromagnetic"}, "notes_on_the_results": {"notes": ["By their charge within the atoms' spheres, the states at the top are 45% Br p and 37% Mn d, and those at the bottom 64% Mn d. In these runs r²SCAN's own gap is 2.66 eV. The electrons' permittivity ε∞, in the RPA on r²SCAN's orbitals, is 3.5 on the finest mesh. The quasiparticles' weights Z are 0.79 at the top and 0.75 at the bottom.", "Convergence: meshes of 18 and 32 k-points, with the screening and the empty bands cut off at 100 eV, put the two edge states 5.45 eV apart. Extrapolating the mesh changes that by +0.01 eV, and extrapolating the basis by −0.24 eV. These steps are numerical, and only their sum is G₀W₀'s gap. The basis's effect was found on a coarse mesh, with cutoffs of up to 350 eV, and carried to these states by a fit on their orbitals. The gap's numerical error is about ±0.11 eV, mostly from the basis.", "With spin–orbit coupling and the spins along c, the gap is 5.09 eV. The shifts are those of like states in self-consistent r²SCAN+U, at the edges' k-points and others near them in energy. That run has a U of 4 eV, starts from the collinear filling of the d orbitals, and tries no other."]}, "run_times": {"this_property": ["Our DFT code, r²SCAN+U+rVV10 single point with band energies (6 atoms, 288 k-points, bands at 8 k-points, spin-polarised): 15 s on 4 vCPUs (Intel Xeon)."]}}